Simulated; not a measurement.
{"formula": "Mn2VGa", "space_group": "Fm-3m", "property": "relaxed structure and ground state", "method": {"name": "MS2", "program": "VASP 6.6.1", "in_general": "The crystal is relaxed with density functional theory in VASP, a plane-wave PAW code, using MS2, a meta-GGA functional, with spin. DFT starts from a learned potential's guess (PET-MAD or PET-OMat) where that lies near the starting structure, and from the starting structure too where the guess goes far. A few collinear magnetic orders are tried wherever a moment survives, and the relaxation keeps the starting symmetry unless such an order lowers it. All this is at 0 K, for perfectly ordered crystals, without zero-point energy, spin–orbit coupling, a Hubbard U or long-range dispersion forces. VASP gives the energies, forces and stresses, and our own optimiser moves the atoms and the cell, with the stress corrected for the finite cutoff. In our tests, runs on one structure settled in states up to 0.17 eV per atom apart, and volumes were up to 8% too small.", "caveats": ["In our tests on magnetic metals, MS2's runs in VASP on one structure settled in states up to 0.17 eV per atom apart."]}, "values": {"volume_Å3_per_atom": 12.08, "density_g_per_cm3": 7.92, "formation_energy_eV_per_atom": -0.335, "band_gap_eV": 0.0, "magnetic_order": "ferrimagnetic", "net_spin_moment_μB_per_formula_unit": 2.0, "largest_atomic_spin_moment_μB": 1.53}, "structure": {"cell": {"a": 5.782}, "sites": [["Mn", "8c", 0.25, 0.25, 0.25], ["V", "4a", 0, 0, 0], ["Ga", "4b", 0.5, 0.5, 0.5]], "relaxed_in": "MS2", "starting_structure": "a calculated one from the Materials Project", "before_relaxation": {"space_group": "Fm-3m", "cell": {"a": 6.058}, "sites": [["Mn", "8c", 0.25, 0.25, 0.25], ["V", "4a", 0, 0, 0], ["Ga", "4b", 0.5, 0.5, 0.5]]}}, "notes_on_the_results": {"notes": ["Relaxed Mn₂VGa: space group Fm-3m, 4 atoms in the primitive cell, 12.08 Å³ per atom, 7.92 g/cm³", "Neighbours: Mn has 4 Ga at 2.50 Å, 4 V at 2.50 Å and 6 Mn at 2.89 Å. V has 8 Mn at 2.50 Å and 6 Ga at 2.89 Å. Ga has 8 Mn at 2.50 Å and 6 V at 2.89 Å.", "Formation energy: −0.335 eV per atom, from antiferromagnetic distorted δ-Mn (space group I4/mmm, not its usual form), bcc V (space group Im-3m) and α-Ga (space group Cmce).", "Magnetism: ferrimagnetic, with a net moment of 2.00 μB per formula unit (μ₀M = 0.482 T). Spins are opposed in all of the Mn–V pairs at 2.50 Å and in none of the Mn–Mn pairs at 2.89 Å. The moments within atomic spheres, whose radii are about 0.4 of each atom's shortest bond and so grow with it, are Mn 1.53, V −1.04 μB.", "This is the lowest state found from 13 collinear starts. On the structure relaxed from parallel spins, rougher runs with fewer k-points give the states these energies in meV per Mn or V atom, by the share of pairs that are opposed: this order (all of Mn–V at 2.50 Å and none of Mn–Mn at 2.89 Å), 0; 3/4 of Mn–V at 2.50 Å and half of Mn–Mn at 2.89 Å (1.1 μB on Mn and 0.4 μB on V), +127; 2/3 of Mn–Mn at 2.89 Å (1.2 μB on Mn and no moment on V), +136. Some spins of a parallel start turned over by themselves, so there is no relaxed parallel state to compare with. The list leaves out further states, from +168 up.", "Band gap (MS2): none, so it is a metal. The density of states at the Fermi level, averaged over about 0.1 eV, is 0.61 per eV per atom. Its spin polarisation is 100%, in favour of the minority spin. It is a half-metal: the majority spin has a gap of 0.86 eV, with the Fermi level 0.08 eV above the gap's lower edge."]}, "run_times": {"this_calculation": ["VASP, MS2 single point, 14 runs (light settings): from 49 s (4 atoms, 5×5×5 k-mesh, spin-polarised) to 45 min (4 atoms, 432 k-points, spin-polarised) on 4 vCPUs, summing to 2.6 h.", "The learned potential PET-OMat, finite-difference Hessian to precondition DFT's relaxation, 5 runs: from 6 s (4 atoms) to 10 s (8 atoms) on 4 vCPUs (AMD EPYC), summing to 41 s.", "VASP, MS2 relaxation, 5 runs (spin-polarised): from 4.7 min (4 atoms, 432 k-points, 3 steps) to 21 min (8 atoms, 192 k-points, 5 steps) on 16 vCPUs, summing to 62 min.", "VASP, MS2 single point with band energies (4 atoms, 13×13×13 k-mesh, bands at 108 k-points, spin-polarised): 5.3 min on 16 vCPUs (AMD EPYC).", "Together these used 28 vCPU-hours."]}}